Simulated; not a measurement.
{"formula": "EuAl2", "space_group": "Fd-3m", "property": "surface energy and work function", "of": {"face": "(1 0 0)", "terminations": ["2 Al, with Eu at 1.00 Å beneath it as cut", "Eu, with 2 Al at 1.00 Å beneath it as cut"]}, "method": {"name": "r²SCAN on a slab", "program": "dft", "known_error": "In our r²SCAN tests on four faces of Fe and Ni, work functions were 0.25 to 1.0 eV too low, and Fe's mean surface energy matched measurement; other magnets' are untested."}, "notes": ["The slab was started in the crystal's magnetic order, and no other was tried at the face.", "The surface stress is rough: in our test on one face of a metal, it went from 0.8 to 1.9 N/m with the mesh and the thickness.", "The moments are sizes, for each element's outermost atoms, however deep those lie. Each is within a sphere whose radius is about 0.4 of its atom's shortest bond, so a change in that bond at the face changes the value by that alone.", "The cut breaks 30.9 Eu–Al (3.33 Å), 12.4 Al–Al (2.84 Å) and 6.2 Eu–Eu (3.48 Å) bonds per nm², for the two new faces together.", "The slab's two sides differ, so its energy and stress are their means, and any pair of numbers is in the order of the terminations.", "The slab is bare and stoichiometric. A learned potential (PET-OMat) chose its cut and starting positions, from which r²SCAN relaxed it, with its middle held. A reconstruction may have been missed, and no other thickness was tried.", "The remaining notes are on the crystal's structure and ground state.", "r²SCAN puts Eu's filled 4f levels too high, which narrows the gap of a compound of divalent Eu or closes it, and its volume can be 5% too small.", "r²SCAN can choose the wrong magnetic order in a metal."], "caution": "The crystal's structure or ground state is in some doubt; see the notes after the results.", "values": {"mean_surface_energy_J_per_m2": 1.15, "work_function_eV": [3.84, 2.4], "mean_tensile_surface_stress_averaged_over_directions_N_per_m": 0.7, "outer_atoms_move_out_from_slab_middle_A": [{"Al": -0.21}, {"Eu": 0.07}], "moment_within_spheres_of_topmost_atoms_μB": [{"Eu": 6.91}, {"Eu": 7.08}], "their_moment_within_spheres_in_the_crystal_μB": [{"Eu": 6.86}, {"Eu": 6.86}]}, "structure": {"origin_choice": 2, "cell": {"a": 8.042}, "sites": [["Eu", "8a", 0.125, 0.125, 0.125], ["Al", "16d", 0.5, 0.5, 0.5]], "relaxed_in": "r²SCAN", "starting_structure": "a calculated one from the Materials Project", "slab": {"atoms": 24, "thickness_A": 16.1, "surface_cell": {"a": 5.69, "b": 5.69, "gamma": 90.0}}}, "ground_state": {"method": "r²SCAN", "program": "dft", "energy_above_hull_meV_per_atom": 0, "magnetic_order": "antiferromagnetic"}, "notes_on_the_results": {"notes": ["Another cut of this face gives 1.08 J/m².", "The remaining notes are on the crystal's structure and ground state.", "Learned potentials relaxed some other structures of this formula and put them higher, and DFT didn't calculate them, so one may still be lower."]}, "run_times": {"this_property": ["The learned potential PET-OMat, first guess at the structure, which DFT may not use (12 atoms): 9 s on 4 vCPUs (Intel Xeon).", "The learned potential PET-OMat, screening and relaxations of candidate slabs, 3 runs (at most 96 atoms): from 44 s (1 face) to 2.5 min (7 faces) on 16 vCPUs (AMD EPYC), summing to 4.1 min.", "r²SCAN relaxation in a fixed cell, 6 runs (spin-polarised, cell with vacuum): from 51 s (24 atoms, 35 k-points, 4 steps) to 2.2 min (36 atoms, 28 k-points, 4 steps) on 16 vCPUs, summing to 8.2 min.", "r²SCAN single point, 10 runs (spin-polarised): from 22 s (12 atoms, 900 k-points) to 3.2 min (24 atoms, 70 k-points, cell with vacuum) on 16 vCPUs, summing to 15 min.", "Together these used 7.4 vCPU-hours.", "These runs were for 6 cuts of its faces together."]}}